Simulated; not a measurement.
{"formula": "K3AuSe2", "space_group": "R-3c", "property": "relaxed structure and formation energy", "method": {"name": "r²SCAN+rVV10", "program": "dft", "known_error": "On compounds with a large volume per atom in our tests, it missed measured formation enthalpies by 0.06 eV per atom and volumes by 1.7% on average. Its competing phases and elements may have used one too. Put on one zero, their energies agreed within 0.13 meV per atom in nine of ten, but about one magnetic run in fifty ended in another state."}, "notes": ["A learned potential took the relaxation's first steps, and DFT finished it. No distortion of lower symmetry was looked for, except any that an order of spins or orbitals brings, so the crystal may be unstable against one.", "The values with spin–orbit coupling rest on a further run, with no atom moved. All the others leave it out.", "The hull is built from a list of measured and predicted phases of these elements, in the same method. Most of those were relaxed by a learned potential and then loosely by DFT, which in a few left the potential's cell as it was.", "In our tests the cohesive energies of 22 transition metals missed by 0.4 eV per atom on average, and a compound carries its elements' errors in proportion.", "The formation energy is relative to bcc K, fcc Au and trigonal Se.", "Our list of phases has no other structure of this formula, so none was compared.", "The gap in r²SCAN+rVV10 is typically 20 to 30% too narrow, by our tests.", "With spin–orbit coupling a gap in r²SCAN+rVV10 is usually too narrow, so it needn't be nearer the real one than the gap without."], "structure": {"cell": {"a": 8.836, "c": 18.083}, "sites": [["K", "18e", 0.2908, 0, 0.25], ["Au", "6b", 0, 0, 0], ["Se", "12c", 0, 0, 0.1344]], "relaxed_in": "r²SCAN+rVV10", "before_relaxation": {"source": "a measured one from the Crystallography Open Database", "space_group": "R-3c", "cell": {"a": 8.903, "c": 18.09}, "sites": [["K", "18e", 0.2883, 0, 0.25], ["Au", "6b", 0, 0, 0], ["Se", "12c", 0, 0, 0.1333]]}}, "values": {"formation_energy_eV_per_atom": -1.095, "energy_above_hull_meV_per_atom": 0, "cohesive_energy_eV_per_atom": 3.09, "band_gap_eV": 2.53, "gap_is_direct": false, "least_direct_gap_eV": 2.64, "density_g_per_cm3": 3.85, "volume_Å3_per_atom": 33.96, "magnetic_order": "none", "formation_energy_with_spin_orbit_eV_per_atom": -1.089, "band_gap_with_spin_orbit_eV": 2.41, "least_direct_gap_with_spin_orbit_eV": 2.49, "dimensions_of_bonding": 3, "is_polar": false, "nearest_neighbours_Å": {"Au–Se": 2.43, "K–Se": 3.28}, "neighbours": {"K": "4 Se (2 at 3.28 and 2 at 3.31 Å) [KSe₄, with angles of 78, 105, 111 and 128°]", "Au": "2 Se at 2.43 Å (180° apart)", "Se": "1 Au at 2.43 Å and 6 K (3 at 3.28 and 3 at 3.31 Å)"}, "shortest_distances_of_other_pairs_Å": {"K–Au": 3.49}, "lowest_mixture_of_other_formulas": [{"formula": "K2Se", "space_group": "Fm-3m", "share_of_atoms": 0.5, "formation_energy_eV_per_atom": -1.292, "structure_is_from": "the Materials Project"}, {"formula": "KAuSe", "space_group": "Cmcm", "share_of_atoms": 0.5, "formation_energy_eV_per_atom": -0.803, "structure_is_from": "the Materials Project"}], "energy_above_that_mixture_meV_per_atom": -48}, "measured": ["Measured at an unlisted temperature: a = 8.903 Å and c = 18.090 Å (Zeitschrift für Kristallographie 210, 221, 1995; COD 8103427). The relaxed volume is 1.5% smaller. In the measured cell, the relaxed fractional coordinates put every atom within 0.03 Å of its measured place.", "Measured: volume 34.49 Å³/atom (diffraction)."], "notes_on_the_results": {"notes": ["The relaxed crystal is itself among the listed phases, one from the Materials Project, and the Materials Project or the COD lists a sample in its space group.", "No moments survive from a start with parallel spins.", "The band gap is indirect, from the zone-boundary point k = (0, 0.5, 1) to Γ. The least direct gap lies at Γ. Here k is in the reciprocal axes of the conventional cell."]}, "run_times": {"relaxation_and_ground_state": ["r²SCAN+rVV10 single point, 3 runs (12 atoms): from 7 s (3×3×3 k-mesh, spin-polarised) to 14 s (98 k-points) on 4 vCPUs, summing to 28 s.", "r²SCAN+rVV10 relaxation (12 atoms, 3×3×3 k-mesh, 5 steps): 16 s on 4 vCPUs (AMD EPYC).", "r²SCAN+rVV10 single point with band energies (12 atoms, 3×3×3 k-mesh, bands at 43 k-points): 8 s on 16 vCPUs (Intel Xeon).", "r²SCAN+rVV10 single point with band energies (12 atoms, 3×3×3 k-mesh, bands at 19 k-points): 8 s on 4 vCPUs (Intel Xeon 6975P-C).", "r²SCAN+rVV10+SOC single point with band energies (12 atoms, 3×3×3 k-mesh, bands at 10 k-points): 35 s on 4 vCPUs (Intel Xeon 6975P-C).", "r²SCAN+rVV10+SOC single point with band energies (12 atoms, 3×3×3 k-mesh, with a search for the band edges over many further k-points): 3 s on one H100 GPU.", "Together these used 7.9 vCPU-minutes and 3 s of an H100."]}}